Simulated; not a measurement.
{"film": "amorphous Ga–Zn oxide (Ga:Zn = 1:2)", "defect": "one added H", "method": "Plane-wave PAW DFT in VASP 6.6.1, with the potentials In_d, Ga_d_GW, Zn, O and H, at 450 eV, in a periodic amorphous cell of about 72 metal atoms, made self-consistent at the one k-point (¼, ¼, ¼). Each run begins with a rough one in PBEsol, which in a charged cell gives a BRMIX warning, as it starts from neutral atoms. Every run is a single point at a structure that r²SCAN relaxed in our DFT code, in a cell that a learned potential had quenched. A defect's structure is a minimum from a search about one site. It needn't be the lowest there, nor its charge the stable one. The cell has one defect for about 100 O, and a uniform background cancels any charge. Its O are matched to the perfect film's by the least movement, which also names any vacant site, and a distance from the defect is from the nearest of that site and its H. r²SCAN and LAK are meta-GGAs, and HSE06 is a screened hybrid. A quadrupole coupling, as NMR sees it, is C_Q = eQV_zz/h, where V_zz is the largest principal value in size of the electric field gradient at the nucleus, with the atoms at rest and no spin. η is that tensor's asymmetry, from 0 to 1, and near 1 the sign of C_Q means little. Q is 2.85783 for ²H, −25.58 for ¹⁷O, 772 for ¹¹⁵In, 107 for ⁷¹Ga and 122 for ⁶⁷Zn, in mb (Pyykkö, Mol. Phys. 116, 1328, 2018), the last good to 8%. The cores are frozen, so their polarisation is left out. The atoms described are any H, any hydroxyl's O, the nearest metal to any H on metal and, where electrons are trapped, the nearby metal or pair of metals whose spheres gain most s electrons in r²SCAN. Beside an H, those must also match the metals that hold the electrons in our DFT code. If that leaves no O or no metal, the most changed one is added, which is that within 4 Å whose 1s level the defect moves most, up or down. In, Ga and Zn count as bonded to O within 2.65, 2.35 and 2.5 Å, and to H within 2.45, 2.2 and 2.25, and H to O within 1.3.", "film's_making": "The film is modelled by 7 cubic, periodic and stoichiometric cells of 156 atoms, with no surface and no hydrogen of their own. A learned potential cooled each from a melt, at 30 K/ps from 1,900 to 700 K, at no pressure. Most compositions were cooled more slowly, but those like this one then tend to crystallise. 1 more of this film's cells was dropped for beginning to crystallise. r²SCAN relaxed the cells to zero pressure, though a cube keeps a shear stress of about 1 GPa, and aged them: it put a vacancy (neutral, and +2) or a proton at each O, or a hydride beside each metal atom, relaxed, undid that and relaxed again, and kept any form that was over 0.04 eV lower with no O–O or metal–metal bond. A wider search can still find lower ones. A sputtered or ALD film isn't made so, and its structure may differ.", "known_errors": "Against PySCF's r²SCAN with all electrons in 11 small molecules, the gradients at In, Ga and Zn were on average 10 to 12% too small with the usual potentials, and 2 to 4% with semicore ones, which free the next s and p shells. With either they were about 4% too small at O, and 3% too large at H. In four cells of amorphous InGaZnO₄, semicore potentials raised In's by 10%, Ga's by 9% and Zn's by 4%. No value here is corrected for that. In five defects' cells with the usual potentials, a cutoff of 600 eV or four k-points moved an element's in r²SCAN by under 1% on average. No larger cell was tried, and no second code has repeated a film.", "lab_check": "Against seven measured couplings of Zn, Ga and O in crystalline oxides and hydroxides, r²SCAN's median miss was 20%, which misses our bar of 15%, LAK's 20% and HSE06's 18%. r²SCAN's were 20 to 26% too small at three Ga, 43% at the one Zn, and up to 17% too large at three O. With semicore potentials, which we tried afterwards, its median miss was 18%. We found none at In or H, or in a film.", "series": "Quadrupole couplings: added H atoms in amorphous Ga–Zn oxide (Ga:Zn = 1:2)", "cell": {"name": "cell 3, site 124", "atoms_with_no_defect": "Ga24 Zn48 O84", "side_Å": 12.61, "film's_density_g/cm³": 5.14}, "charge": "−1", "hydrogen_is": "H on metal", "atoms_within_4_Å_of_the_defect_or_described_below,_by_their_numbers_in_this_cell,_xyz_in_Å": "H 156: 0.00 0.00 0.00; Zn 24: -0.40 0.41 1.50; Zn 43: 1.20 0.89 -0.75; O 111: 0.68 -0.15 -2.49; Ga 17: -1.07 -0.93 -2.26; O 124: -2.51 -0.36 -1.31; O 125: -0.82 2.38 1.50; O 129: 2.93 0.41 -0.11; O 150: -2.01 -0.67 2.07; O 122: 1.82 -2.35 0.28; Zn 34: -2.98 -0.12 0.54; O 74: -0.59 -2.63 -1.50; O 93: 1.15 2.87 -0.80; O 134: 0.63 0.34 3.12; Ga 1: 3.17 -1.18 0.74; Ga 21: 1.20 -3.07 -1.25; Ga 11: -0.30 3.56 0.17; O 97: -1.15 1.94 -3.13; O 92: -0.31 -2.72 2.82; Ga 14: 0.39 1.24 -3.77", "about_this_form": ["This form came from a search for H on metal, which usually isn't the lowest at this charge: in r²SCAN a hydroxyl beside a metal–metal bond is often lower.", "The film doesn't go back once this defect is undone, so its changes include a lasting rearrangement."], "nuclei": [{"nucleus": "²H of atom 156", "is": "an H on metal", "neighbours_(and_how_many_O_each_metal_has)": "Zn at 1.60 Å (3 O), Zn at 1.67 Å (3 O); nearest O at 2.58 and 2.85 Å", "C_Q_MHz": {"r²SCAN": 0.067, "LAK": 0.069, "HSE06": 0.069}, "η": {"r²SCAN": 0.59, "LAK": 0.59, "HSE06": 0.59}}, {"nucleus": "¹⁷O of atom 124", "is": "the most changed O within 4 Å", "neighbours_(and_how_many_O_each_metal_has)": "Ga at 1.81 Å (4 O), Zn at 1.93 Å (4 O), Ga at 2.21 Å (5 O)", "from_the_defect_Å": 2.85, "in_the_perfect_film": "Ga at 1.87 Å (4 O), Zn at 1.99 Å (4 O), Zn at 2.20 Å (4 O), Zn at 2.21 Å (4 O)", "moved_from_there_Å": 1.83, "in_the_perfect_film_in_r²SCAN": {"C_Q_MHz": 5.65, "η": 0.6}, "C_Q_MHz": {"r²SCAN": -5.25, "LAK": -4.99, "HSE06": -5.44}, "η": {"r²SCAN": 0.78, "LAK": 0.77, "HSE06": 0.78}}, {"nucleus": "⁶⁷Zn of atom 24", "is": "the nearest metal to an H on metal", "neighbours": "O at 1.92, 2.01 and 2.02 Å; H at 1.60 Å; nearest metal Zn at 2.80 Å", "from_the_defect_Å": 1.6, "in_the_perfect_film": "O at 1.91, 1.99, 2.02 and 2.07 Å; nearest metal Zn at 2.62 Å", "moved_from_there_Å": 0.15, "in_the_perfect_film_in_r²SCAN": {"C_Q_MHz": 24.1, "η": 1.0}, "C_Q_MHz": {"r²SCAN": -17.7, "LAK": -17.8, "HSE06": -18.5}, "η": {"r²SCAN": 0.29, "LAK": 0.3, "HSE06": 0.28}}], "other_atoms_within_4_Å": {"columns": "the atom (and its neighbours), its distance from the defect in Å, C_Q in MHz in the perfect film in r²SCAN, the same here in r²SCAN, LAK and HSE06, and η here in r²SCAN", "rows": ["Zn 43 (3 O and 1 H, was 4 O) 1.67 27.8 16.9 17.2 17.3 0.31", "O 111 (Ga2Zn2) 2.58 -1.49 -2.11 -2.03 -2.20 0.85", "Ga 17 (4 O) 2.67 -19.4 18.8 18.9 19.7 0.70", "O 125 (Ga2Zn, was Ga2Zn2) 2.93 3.74 3.76 3.53 3.91 0.84", "O 129 (GaZn2) 2.96 5.43 4.84 4.51 5.01 0.62", "O 150 (Zn4) 2.97 -1.69 -1.85 -1.77 -1.93 0.65", "O 122 (Ga2Zn) 2.99 4.78 5.17 4.83 5.31 0.73", "Zn 34 (4 O) 3.03 21.2 -22.1 -22.4 -23.1 0.41", "O 74 (Ga3) 3.09 6.15 5.89 5.43 6.15 0.12", "O 93 (GaZn3) 3.20 2.85 2.68 2.55 2.79 0.84", "O 134 (Zn4) 3.20 1.40 -1.12 -1.14 -1.08 0.63", "Ga 1 (4 O) 3.46 -17.6 -16.4 -16.4 -17.2 0.90", "Ga 21 (4 O) 3.53 -12.6 -11.3 -11.3 -11.8 0.70", "Ga 11 (4 O) 3.58 -3.9 -4.1 -4.1 -4.3 0.51", "O 97 (Ga2Zn) 3.86 4.32 4.39 4.06 4.56 0.79", "O 92 (Zn4) 3.93 1.53 1.68 1.59 1.72 0.27", "Ga 14 (4 O) 3.99 18.4 17.9 18.0 18.8 0.80"]}, "run_times": ["r²SCAN ground state, with core levels and field gradients, in VASP, 2 runs (156 to 157 atoms): 485 to 774 s each on 16 vCPUs (AMD EPYC).", "LAK ground state, with core levels and field gradients, in VASP (157 atoms): 574 s on 16 vCPUs (AMD EPYC).", "HSE06 ground state, with core levels and field gradients, in VASP (157 atoms): 2,689 s on 16 vCPUs (Intel Xeon)."]}